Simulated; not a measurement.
{"formula": "Sr2Pd3Sb", "space_group": "R-3m", "property": "orbital make-up of the electronic states", "method": {"name": "r²SCAN, with Löwdin's projections of the states", "program": "our DFT code", "known_error": "In our tests on 61 crystals, our DFT code and VASP agreed within 0.05 eV on a centre and 1 point on a share nine times in ten, but another choice of orbitals often changes a share by 10 to 60% of itself, and typically moves a centre by 0.1 eV, or by 0.3 for an early metal's d and 0.7 for a metal's p."}, "notes": ["Our DFT code projects the states on free atoms' orbitals, made orthogonal by Löwdin's method, and our own script averages over energy, so counts and shares are approximate.", "A shell's centre is the mean energy of the middle 80% of its filled states, over all its element's atoms, and its marks are the means around their 10% and 90% points. Its count includes its share of the bonds, so a formally empty shell has one too.", "Energies are from the Fermi level, and states are counted down to −12 eV, or −17 for Sb 5s and Sb 5p. A shell may have gaps between its marks, so its centre is a mean and needn't be a level. Weight in a distant band can pull a mark far out, and the centre too.", "Densities of states are of both spins, and are converged to about 5%, except beside narrow peaks and in dips. Those at the Fermi level are averaged over about 0.1 eV, so beside a steep edge they take in its tail.", "The rest of the states lies in shells that aren't named, such as most elements' outer s, or in no orbital, as between the atoms. Most metals' empty p shells aren't projected on, so their neighbours' counts and shares take in part of that weight.", "The empty d shell of Sr is projected on for the shares, and not for the counts.", "The d shell of Sr is wide enough to take in part of the neighbours' states, so its weight at the Fermi level can be too high.", "These states are calculated without spin–orbit coupling, which would split Sb 5p."], "values": {"filled_shells": {"Pd 4d": {"electrons_per_atom": 9.5, "centre_eV": -3.02, "lower_mark_eV": -4.3, "upper_mark_eV": -1.8}, "Sb 5s": {"electrons_per_atom": 1.7, "centre_eV": -10.05, "lower_mark_eV": -10.7, "upper_mark_eV": -4.1}, "Sb 5p": {"electrons_per_atom": 3.9, "centre_eV": -3.65, "lower_mark_eV": -5.4, "upper_mark_eV": -1.0}}, "states_at_the_fermi_level_per_eV_per_atom": 0.37, "mean_states_per_eV_per_atom_in_ranges_from_the_fermi_level": {"−1.5 to 0 eV": 0.4, "−0.3 to 0 eV": 0.4, "0 to 0.3 eV": 0.44, "0 to 1.5 eV": 0.48}, "shares_at_the_fermi_level_percent": {"Sr 4d": 34, "Pd 4d": 26, "Sb 5p": 11, "Sb 5s": 4, "the rest": 26}, "states_at_the_fermi_level_per_eV_per_atom_of_its_element": {"Sr 4d": 0.38, "Pd 4d": 0.19, "Sb 5s": 0.079, "Sb 5p": 0.24}}, "structure": {"cell": {"a": 5.828, "c": 13.408}, "sites": [["Sr", "6c", 0, 0, 0.3757], ["Pd", "9d", 0.5, 0, 0.5], ["Sb", "3a", 0, 0, 0]], "relaxed_in": "r²SCAN", "starting_structure": "a calculated one from the Alexandria database"}, "ground_state": {"method": "r²SCAN", "program": "our DFT code", "energy_above_hull_meV_per_atom": 74, "magnetic_order": "none"}, "notes_on_the_results": {"notes": ["Within 1.5 eV of the Fermi level the density of states, per eV and atom and averaged over about 0.1 eV, is highest (0.58) at −1.45 eV. Within 1.5 eV of the Fermi level it is lowest (0.28) at −0.75 eV."]}, "run_times": {"this_property": ["Our DFT code, r²SCAN single point with density of states, 2 runs (6 atoms, 8×8×8 k-mesh, 14×14×14 k-mesh for the density of states): 14 to 15 s each on 16 vCPUs (AMD EPYC).", "Of these, the runs added for the analysis of the shells (methods run: r²SCAN) used 4.0 vCPU-minutes.", "Of these, the runs added for the analysis of the Fermi level (methods run: r²SCAN) used 3.7 vCPU-minutes.", "A calculation may also rest on runs that weren't added for it."]}}